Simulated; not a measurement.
{"formula": "GeO2", "space_group": "Cc", "property": "band gap under pressure", "method": {"name": "r²SCAN, from cells of slightly less and more volume with the shape and atoms relaxed, at 0 K", "program": "dft", "known_error": "In our tests of r²SCAN on nine mostly stiff crystals without moments, the gap's dE/d ln V was on average 1.0 eV from the measured one and its dE/dP 7 meV per GPa, though a soft crystal's error per GPa can be many times that."}, "notes": ["The remaining notes are on the crystal's structure and ground state.", "The gap in r²SCAN is typically 20 to 30% too narrow, by our tests."], "caution": "Some of these results are doubtful; see the notes after them.", "values": {"gap_slope_with_pressure_meV_per_GPa": 30.3, "gap_slope_with_log_volume_eV": -0.75, "least_direct_gap_slope_with_log_volume_eV": -0.99, "hydrostatic_bulk_modulus_GPa": 24.7}, "measured": ["Measured on GeO2 (rutile, P42/mnm): bulk modulus 258 GPa (K' assumed 7).", "Measured on GeO2 (amorphous): bulk modulus 23.9 GPa.", "Measured on GeO2 (rutile type, P42/mnm): bulk modulus 265 GPa (K' fixed at 4, high-pressure X-ray diffraction)."], "structure": {"cell": {"a": 5.12, "b": 8.881, "c": 8.526, "beta": 91.7}, "sites": [["Ge", "4a", 0, 0.1197, 0], ["Ge", "4a", 0.0051, 0.2192, 0.627], ["O", "4a", 0.3322, 0.1265, 0.0503], ["O", "4a", 0.3347, 0.2683, 0.6339], ["O", "4a", 0.404, 0.3148, 0.3158], ["O", "4a", 0.4158, 0.43, 0.0037]], "relaxed_in": "r²SCAN", "starting_structure": "a calculated one from the Alexandria database"}, "ground_state": {"method": "r²SCAN", "program": "dft", "energy_above_hull_meV_per_atom": 90, "band_gap_eV": 4.31, "magnetic_order": "none"}, "notes_on_the_results": {"notes": ["With 2% less and more volume (steps of 0.02 in ln V), and the shape and atoms relaxed, the pressure changes by +0.51 and −0.48 GPa, which is a bulk modulus of 24.7 GPa. Each 1% of volume changes a by 0.23%, b by 0.43% and c by 0.34%, and the angles too.", "The r²SCAN gap changes by +12 meV when squeezed and by −18 meV when stretched, so dE/d ln V is −0.75 eV and dE/dP is 30.3 meV per GPa.", "The least direct gap changes by +17 meV when squeezed and by −23 meV when stretched, so its dE/d ln V is −0.99 eV and its dE/dP is 40.2 meV per GPa.", "In this method a strain lowers the structure's energy, so it is mechanically unstable, and these results are for it with its symmetry kept.", "A slope of under 1 eV in the volume is within the method's error, so even its sign is unsure.", "The remaining notes are on the crystal's structure and ground state.", "The crystal lies 90 meV per atom above another structure of this formula, one from the Materials Project in space group P4_2/mnm."]}, "run_times": {"this_property": ["r²SCAN relaxation in a fixed cell, 7 runs (12 atoms, 245 k-points): from 12 s (2 steps) to 31 s (4 steps) on 16 vCPUs, summing to 2.3 min.", "r²SCAN single point with band energies, 3 runs (12 atoms, 48 k-points): from 18 s (bands at 47 k-points) to 21 s (bands at 57 k-points) on 4 vCPUs (AMD EPYC), summing to 59 s.", "Together these used 41 vCPU-minutes."]}}